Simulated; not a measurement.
{"formula": "RbVO2(SO4)·3H2O", "space_group": "P2_1", "property": "electronic permittivity and Born charges", "method": {"name": "HSE06 perturbation theory, with the ions held, on the structure from r²SCAN", "program": "dft", "known_error": "In our tests of HSE06 on 19 crystals without moments, the electronic permittivity was typically 2% from the measured one, and at worst 35% too low, but no tested crystal was molecular or hydrogen-bonded."}, "notes": ["The indices and the reflectance, at normal incidence, hold well below the gap and above the vibrations, and the polarisability is by Clausius and Mossotti's relation. A single permittivity is a mean over directions, and the single index and the reflectance follow from the mean electronic permittivity. The principal indices are listed lowest first, and the birefringence is their spread.", "Tensors have x along a and y in the plane of a and b, and a Born tensor is that of the atom at its site's listed position, with a row for each direction of the field. An element's sites are numbered in the structure's order.", "The structure's stability wasn't tested in HSE06.", "The remaining notes are on the crystal's structure and ground state.", "In a chromate or an alkali metal's vanadate, the gap in r²SCAN can be too wide, as four were by 15 to 23% in our tests."], "values": {"electronic_permittivity": 2.52, "refractive_index": 1.59, "principal_refractive_indices": [1.557, 1.581, 1.621], "birefringence": 0.064, "reflectance_below_the_gap": 0.051, "electronic_polarisability_Å3_per_formula_unit": 15.7, "electronic_permittivity_tensor": [[2.63, 0, 0], [0, 2.42, 0], [0, 0, 2.5]], "born_charges_e": [{"site": "Rb", "mean": 1.28, "tensor": [[1.18, -0.03, -0.07], [-0.05, 1.31, 0.07], [-0.07, 0.13, 1.34]]}, {"site": "V", "mean": 3.86, "tensor": [[4.68, 0.06, 0.06], [-0.09, 3.26, -0.59], [0.02, -0.42, 3.64]]}, {"site": "H1", "mean": 0.66, "tensor": [[0.72, 0.27, -0.24], [0.58, 0.69, -0.38], [-0.35, -0.3, 0.58]]}, {"site": "H2", "mean": 0.71, "tensor": [[1.07, 0.46, -0.17], [0.66, 0.66, -0.16], [-0.24, -0.19, 0.41]]}, {"site": "H3", "mean": 0.58, "tensor": [[0.44, 0.15, 0.02], [0.23, 1.0, 0.08], [0.04, 0.1, 0.29]]}, {"site": "H4", "mean": 0.58, "tensor": [[0.44, -0.07, 0.15], [-0.09, 0.32, -0.17], [0.2, -0.14, 0.99]]}, {"site": "H5", "mean": 0.49, "tensor": [[0.31, 0, -0.11], [0.01, 0.44, -0.12], [-0.07, -0.12, 0.73]]}, {"site": "H6", "mean": 0.57, "tensor": [[0.62, -0.02, 0.34], [-0.21, 0.39, -0.2], [0.49, -0.06, 0.7]]}, {"site": "S", "mean": 3.89, "tensor": [[5.0, 0.19, 0.03], [-0.12, 3.3, 0.21], [-0.06, -0.01, 3.37]]}, {"site": "O1", "mean": -1.12, "tensor": [[-0.75, 0, -0.07], [0.05, -0.62, -0.1], [0, -0.41, -1.99]]}, {"site": "O2", "mean": -1.31, "tensor": [[-1.33, -0.08, 0.15], [-0.02, -1.66, 0.08], [0.26, 0.13, -0.94]]}, {"site": "O3", "mean": -1.56, "tensor": [[-1.23, -0.06, -0.07], [-0.1, -1.91, 1.02], [-0.1, 1.14, -1.52]]}, {"site": "O4", "mean": -1.81, "tensor": [[-3.45, 0.04, -0.8], [0.01, -0.84, 0.11], [-0.59, 0.17, -1.15]]}, {"site": "O5", "mean": -1.12, "tensor": [[-0.9, 0, -0.03], [-0.01, -1.09, -0.16], [-0.03, -0.22, -1.36]]}, {"site": "O6", "mean": -1.04, "tensor": [[-1.04, -0.21, -0.05], [-0.38, -0.99, 0.04], [-0.15, 0.14, -1.1]]}, {"site": "O7", "mean": -1.79, "tensor": [[-3.46, 0.13, 0.8], [-0.01, -0.86, -0.11], [0.61, -0.19, -1.06]]}, {"site": "O8", "mean": -1.45, "tensor": [[-1.16, -0.05, 0.03], [-0.06, -2.15, 0.13], [0.04, 0.25, -1.03]]}, {"site": "O9", "mean": -1.42, "tensor": [[-1.12, 0.01, 0], [0.04, -1.25, -0.61], [0.01, -0.52, -1.91]]}]}, "structure": {"cell": {"a": 6.217, "b": 9.854, "c": 6.709, "beta": 108.01}, "sites": [["Rb", "2a", 0.1933, -0.0026, 0.1858], ["V", "2a", 0.1196, 0.3441, 0.3781], ["H", "2a", 0.0259, 0.11, 0.6513], ["H", "2a", 0.191, 0.612, 0.2665], ["H", "2a", 0.2755, 0.5536, 0.6914], ["H", "2a", 0.3176, 0.4204, 0.8173], ["H", "2a", 0.3909, 0.688, 0.0752], ["H", "2a", 0.4663, 0.1974, 0.6925], ["S", "2a", 0.4182, 0.8482, 0.7333], ["O", "2a", 0.0427, 0.2898, 0.1408], ["O", "2a", 0.066, 0.5547, 0.2842], ["O", "2a", 0.1785, 0.2055, 0.5218], ["O", "2a", 0.1829, 0.8759, 0.589], ["O", "2a", 0.2202, 0.4607, 0.6883], ["O", "2a", 0.38, 0.7091, 0.2129], ["O", "2a", 0.4374, 0.3908, 0.3995], ["O", "2a", 0.4447, 0.7032, 0.7822], ["O", "2a", 0.4672, 0.9322, 0.9198]], "relaxed_in": "r²SCAN", "starting_structure": "a calculated one from the Materials Project"}, "ground_state": {"method": "r²SCAN", "program": "dft", "energy_above_hull_meV_per_atom": 4, "magnetic_order": "none"}, "run_times": {"this_property": ["HSE06 single point (36 atoms, 8 k-points): 29 s on 16 vCPUs (Intel Xeon).", "HSE06 DFPT permittivity and Born charges with their ground state (36 atoms, 8 k-points, further k-points of its own for the field's response): 3.4 min on 16 vCPUs (Intel Xeon).", "Together these used 62 vCPU-minutes."]}}